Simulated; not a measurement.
{"formula": "VFe5Ni6", "space_group": "C2/m", "property": "magnetocrystalline anisotropy and orbital moments", "method": {"name": "r²SCAN with spin–orbit coupling, in the projected form, by second variation, summed by tetrahedra, without the spins' canting", "program": "dft", "known_error": "On 20 ferromagnetic metals in our tests, given their measured structures and orders, it had the measured easy direction for 16 and the anisotropy constant within a factor of two for 10, but another order can reverse its sign. r²SCAN has no unique form for spins that can tilt. On 60 random magnets with small cells, in the DFT code but with smearing, older PAW data and coarser k-meshes, the spin–orbit part in its multicollinear form, which we trust less, differed from the projected form's by a median of 21%, and had the other sign for 6."}, "notes": ["In the calculated order, spins are parallel out to 2.49 Å, and opposed in all of the Fe1–V pairs at 2.50 Å and in none of the Fe2–Fe3 pairs at 2.50 Å. An element's sites are numbered as they come in the structure. The real crystal's pattern can be another.", "The anisotropy is for 0 K, and includes the dipolar energy. We haven't tested the orbital moments against measurements.", "The remaining notes are on the crystal's structure and ground state.", "r²SCAN puts the magnetic metals Cr, Fe and Co too low in energy beside many of their compounds, so one that has been made can seem unstable, most of all where that element is among its competing phases.", "r²SCAN can give a metal moments that are too large, or that the real one lacks, and can choose the wrong order."], "caution": "Some of these results are doubtful; see the notes after them.", "structure": {"cell": {"a": 12.33, "b": 5.008, "c": 4.377, "beta": 90.48}, "sites": [["V", "2a", 0, 0, 0], ["Fe", "2b", 0, 0.5, 0], ["Fe", "4i", 0.1661, 0, 0.3331], ["Fe", "4i", 0.3338, 0, 0.6704], ["Ni", "4h", 0, 0.2518, 0.5], ["Ni", "8j", 0.1671, 0.2508, 0.831]], "relaxed_in": "r²SCAN", "starting_structure": "a calculated one from the Alexandria database"}, "values": {"anisotropy_constant_MJ_per_m3": 0.029, "anisotropy_energy_meV_per_magnetic_atom": 0.002, "easy_axis": "[0.12 0 1]", "hard_axis": "b", "direction_is_clear_of_the_k_point_error": false, "spin_magnetisation_T": 1.36, "orbital_moments_μB": {"spins along [0.12 0 1]": {"V": -0.017, "Fe1": 0.046, "Fe2": 0.05, "Fe3": 0.05, "Ni1": 0.035, "Ni2": 0.035}, "spins along [1 0 −0.95]": {"V": -0.019, "Fe1": 0.048, "Fe2": 0.051, "Fe3": 0.051, "Ni1": 0.031, "Ni2": 0.039}}}, "ground_state": {"method": "r²SCAN", "program": "dft", "energy_above_hull_meV_per_atom": 20, "magnetic_order": "ferrimagnetic"}, "notes_on_the_results": {"notes": ["Spin–orbit coupling is added to the collinear state by second variation. In r²SCAN the spin moments within atomic spheres are V −1.48, Fe1 2.81, Fe2 2.92, Fe3 2.98, Ni1 0.59, Ni2 0.66 μB. The magnetic atoms are taken to be those of V, Fe1, Fe2, Fe3, Ni1 and Ni2.", "The easiest direction comes out as [0.12 0 1]. Spins along [1 0 −0.95] cost 0.0020 meV per magnetic atom more, and along b, the hardest, 0.0025. The barrier between the first two is K = 0.0286 MJ/m³, to within about 0.0167 from the k-points and how they are summed. K is too near its error, so which direction is easier isn't settled.", "In meV per magnetic atom, the energy along [1 0 −0.95] less that along [0.12 0 1] is made of −0.0027 from spin–orbit coupling in second variation with smearing, +0.0003 from removing the smearing and +0.0044 from the dipolar fields between the atoms (without a sample's shape). Half the change in each element's spin–orbit energy is V +0.0002, Fe −0.0139, Ni +0.0112. That splits what two elements cause together equally between them, and would add up to the first part if second order were exact.", "Orbital moments are means over a site's atoms, projected on orthogonalised (Löwdin) atomic orbitals, in second variation, and positive where parallel to the atom's spin.", "The anisotropy field 2|K|/M would be 0.053 T and the hardness 0.14, but no field, magnetic hardness or energy product is given as a value, since K's sign isn't settled.", "The elements' parts nearly cancel, so second variation may be far off a self-consistent result.", "The dipolar part is summed over the spin density of the run without spin–orbit coupling. It leaves out each atom's field on itself, taking an atom to be all the points that lie nearest to it. With touching spheres as the atoms, it would be +0.0043 meV per magnetic atom, in place of +0.0044.", "In its projected form, r²SCAN sees the spin density only along the direction that is being tested, so a tilt of the spins away from that direction has no exchange field. Symmetry lets the spins cant when they lie along some of these directions. The projected form leaves out the energy of that canting, which can exceed the whole anisotropy, and reverse its sign.", "The finest k-mesh has 2,592 points. The directions' energies are summed on it by tetrahedra, which have no smearing but converge more slowly with the k-mesh. The density, the spin and orbital moments and the elements' shares have a Gaussian smearing of 0.1 eV. The PAW data and the cutoff, of 561 eV, are the defaults of the DFT code."]}, "run_times": {"this_property": ["r²SCAN single point (12 atoms, 324 k-points, spin-polarised): 40 s on 8 vCPUs (Intel Xeon).", "NumPy and SciPy, dipolar sum over the spin density: 5 s on 8 vCPUs (Intel Xeon).", "r²SCAN single point with force-theorem magnetic anisotropy, continued from the converged state (12 atoms, 324 k-points, 2,592-point k-mesh for the non-self-consistent bands, spin-polarised): 8.0 min on 8 vCPUs (Intel Xeon).", "Together these used 70 vCPU-minutes."]}}